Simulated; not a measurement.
{"material": "amorphous SiO₂/largely crystalline HfO₂ with an oxide layer of 50% P and 50% Zr", "family": "dipole layers between amorphous silica and largely crystalline hafnia", "design": {"dopant": "Zr", "codopant": "P", "share": 50}, "added_cations_1e14_per_cm2": {"P": 3.63, "Zr": 3.63}, "method": "Learned potentials made this structure. NEP89 quenched the two films, and PET-MAD relaxed them, and then, with every mass set to 25 u, melted the middle of the stack at 5000 K, held it at 3200 K for 4.5 ps, cooled it to 1400 K in 9 ps and then to 100 K, and relaxed it. r²SCAN at 500 eV (PAW, Γ point, dipole correction) then relaxed it for up to 12 steps, towards 0.12 eV/Å. Atoms tagged 0 stayed where the potentials put them, and those tagged 2 moved as one body. The undoped stacks' and crystalline oxides' values were calculated beforehand in the DFT code, with the same PAW files. A threshold shift is the vacuum step of a blank, which is the same stack with a layer of HfO₂, less this stack's. In trials with P alone, no chain of bonds joined the silica to the hafnia in 3 of 16 cells. The shift of such a cell is that of two separate faces with the oxide between them, and not of a bonded gate stack.", "check_against_measurements": "This method missed its check: for six elements, differences between mean shifts were 0.32 V off, where 0.25 was allowed and predicting no change gives 0.44. That supports a large change's direction, and not its size. The other quantities are unchecked. No measured shift was compared for P. No measured shift was compared for Zr.", "limits": "There is no silicon channel, gate metal or fixed charge, and the layer was put at the interface by hand. The potentials have no explicit long-range electrostatics. PET-MAD's energies favour large dipoles more than r²SCAN's do, so it probably exaggerates differences between layers. The slab's free faces can set its gap. The melt's height is fixed by an assumed volume for each oxide, which the added thickness mostly repeats.", "note": "This is one small glass. Its step scatters from glass to glass by 0.6 to 1.2 V, depending on the layer, so only the mean of many is a prediction. A state's shares are as the DFT code divides it among the atoms, and another division would give other shares.", "zero_of_the_shifts": "The blank only adds HfO₂ to HfO₂, which should shift nothing, yet its vacuum step lies 0.26 ± 0.05 V from that of the stack with no layer, for an unknown cause. So the zero of these shifts is unsure by about that much, and those from the blank were mostly more negative than the measured ones.", "threshold_shift_of_all_cells_V": {"mean": -0.347, "standard_error": 0.082, "cells": 127, "mean_from_the_stack_with_no_layer": -0.082}, "r2SCAN": {"vacuum_step_hafnia_less_silica_eV": -1.566, "slab_gap_eV": 4.155, "highest_filled_state_shares": {"O": 0.96, "Si": 0.0, "Hf": 0.04, "P": 0.0, "Zr": 0.0}, "lowest_empty_state_shares": {"O": 0.43, "Si": 0.0, "Hf": 0.57, "P": 0.0, "Zr": 0.0}, "threshold_shift_V": 1.019, "largest_force_left_eV_per_angstrom": 0.044, "dopants": {"P": {"effective_coordination_number": 3.98, "oxygen_bond_angstrom": 1.539, "share_of_its_oxygens_on_Si": 0.25, "share_of_its_oxygens_on_Hf": 0.62}, "Zr": {"effective_coordination_number": 5.16, "oxygen_bond_angstrom": 2.069, "share_of_its_oxygens_on_Si": 0.53, "share_of_its_oxygens_on_Hf": 0.37}}, "Si_O_Si_bridges": 39, "oxygens_on_one_Si": 18, "O_O_bonds": 0}, "structure_from_the_learned_potentials": {"cell_angstrom": [10.5, 10.5, 30.0], "elements": "O O Si Si O O O O O Si O O O Si Si Si O O Si O Si O O Si O Si O Si O O O O O O O Si Si O Si O Si Si Si O O O Si Si O Si O O O O Si O O Si O O O O O O Si O O O O O Si O Hf O O O O Hf Hf Hf O O O O O Hf O Hf O Hf O O O O Hf Hf O O Hf O O O Hf Hf Hf O O O O Hf O O Hf O O Hf Hf O O O O O O O O Hf O Hf O O O O Hf O O O Hf Hf O Hf O O Hf O O P O O O O O O P O Zr P O O O Zr Zr O O O P O Zr O O O", "tags": "01011100010100111110101100111011011000000010000101000001101110110101001122121222111121212111222212121112122211222112112212211112111212212221121211111111111111111111111111", "positions_angstrom": [[4.548, 9.423, 6.348], [9.794, 3.68, 9.37], [1.286, 8.733, 8.957], [0.773, 0.912, 9.983], [3.221, 9.292, 17.677], [2.369, 8.096, 14.819], [8.358, 1.677, 8.518], [8.595, 7.397, 7.812], [8.01, 4.345, 7.623], [4.416, 5.588, 10.152], [7.079, 8.586, 5.858], [9.743, 0.631, 10.509], [4.397, 6.359, 8.735], [4.321, 5.8, 7.238], [5.744, 6.946, 12.624], [4.106, 9.476, 19.033], [8.996, 8.633, 10.239], [7.431, 10.354, 11.46], [9.546, 4.688, 10.609], [0.946, 1.65, 8.5], [9.35, 7.369, 9.266], [2.76, 8.645, 8.27], [5.991, 1.537, 9.739], [4.585, 1.941, 12.502], [8.089, 6.135, 5.632], [7.242, 4.876, 6.279], [5.186, 0.365, 12.493], [4.689, 2.528, 9.64], [5.743, 9.157, 18.887], [6.336, 0.711, 5.376], [6.953, 5.998, 13.077], [2.952, 5.442, 10.803], [6.229, 2.314, 7.416], [6.182, 8.565, 12.603], [3.996, 2.175, 11.026], [0.662, 1.818, 6.89], [0.393, 9.435, 6.282], [3.767, 2.085, 8.35], [6.037, 2.273, 5.818], [2.039, 2.406, 6.314], [8.977, 3.139, 8.087], [6.831, 1.205, 8.416], [1.747, 1.513, 12.734], [0.237, 0.528, 5.983], [6.647, 10.227, 7.795], [4.456, 2.57, 5.677], [3.451, 2.866, 6.933], [9.027, 9.898, 11.261], [1.895, 8.942, 5.841], [1.741, 5.832, 11.833], [9.952, 2.892, 6.804], [6.951, 3.549, 5.306], [3.434, 4.455, 7.215], [9.718, 8.455, 5.689], [8.378, 7.651, 6.224], [5.037, 4.115, 9.756], [1.452, 1.803, 11.146], [3.227, 8.516, 6.696], [3.203, 1.988, 13.322], [0.43, 5.018, 11.343], [1.71, 10.432, 12.985], [3.613, 6.975, 6.368], [5.354, 6.486, 11.116], [4.55, 6.841, 13.654], [6.135, 9.835, 6.298], [8.872, 6.049, 10.036], [0.512, 7.299, 9.134], [1.511, 7.441, 11.889], [0.296, 9.447, 7.896], [5.799, 5.492, 6.672], [10.209, 2.768, 14.787], [1.417, 9.886, 10.085], [1.407, 0.104, 23.164], [5.242, 8.858, 22.685], [1.306, 2.088, 18.433], [0.039, 0.107, 24.637], [3.492, 8.269, 20.071], [9.244, 1.853, 24.264], [1.406, 7.104, 23.163], [9.244, 8.852, 24.267], [8.846, 4.745, 17.828], [6.016, 1.656, 18.658], [10.05, 1.432, 15.746], [9.074, 3.47, 20.799], [5.287, 7.106, 24.643], [7.13, 5.39, 17.11], [8.099, 0.103, 24.692], [5.244, 5.124, 20.581], [2.519, 1.854, 22.88], [9.036, 1.524, 21.001], [3.973, 3.38, 20.39], [5.946, 3.733, 16.514], [0.04, 7.106, 24.637], [8.099, 3.604, 24.691], [3.991, 8.852, 24.268], [6.656, 7.104, 23.169], [6.259, 6.917, 21.069], [10.492, 5.359, 22.68], [10.318, 8.775, 19.993], [7.767, 1.854, 22.88], [0.243, 9.425, 15.353], [9.236, 6.857, 20.133], [8.887, 10.16, 15.026], [1.407, 3.604, 23.163], [7.222, 0.15, 18.584], [8.098, 7.103, 24.694], [5.287, 0.105, 24.641], [7.768, 5.355, 22.88], [5.774, 2.937, 12.929], [5.264, 1.812, 20.464], [7.77, 8.853, 22.881], [5.288, 3.605, 24.643], [3.991, 5.353, 24.269], [0.013, 0.094, 20.782], [7.092, 0.644, 20.876], [3.992, 1.852, 24.27], [10.366, 0.994, 17.724], [6.356, 5.487, 19.0], [10.492, 8.858, 22.68], [5.241, 5.358, 22.686], [1.457, 7.552, 18.771], [0.039, 3.605, 24.635], [2.846, 3.604, 24.691], [3.977, 0.324, 19.927], [8.221, 10.49, 16.856], [2.308, 3.591, 19.259], [8.418, 9.19, 19.566], [6.656, 0.103, 23.169], [0.6, 2.326, 13.532], [0.317, 9.618, 18.156], [3.692, 4.084, 15.282], [2.847, 0.103, 24.692], [10.159, 5.02, 20.593], [10.492, 1.858, 22.678], [2.52, 8.854, 22.877], [0.799, 4.918, 18.859], [9.243, 5.353, 24.265], [6.655, 3.604, 23.169], [5.24, 1.859, 22.685], [0.086, 5.275, 17.021], [1.386, 7.145, 21.02], [2.846, 7.103, 24.69], [7.304, 7.453, 19.442], [2.519, 5.354, 22.878], [0.393, 3.894, 15.701], [6.486, 10.067, 12.659], [8.476, 3.991, 11.601], [8.903, 1.416, 18.973], [8.367, 5.742, 15.339], [7.376, 7.291, 17.515], [7.157, 0.023, 13.938], [8.201, 8.265, 15.034], [4.521, 4.331, 16.542], [1.3, 3.801, 21.042], [0.98, 8.661, 13.389], [9.137, 7.068, 15.139], [2.107, 5.362, 13.334], [9.997, 7.185, 16.476], [4.809, 5.868, 16.525], [1.578, 8.367, 16.696], [3.149, 6.082, 14.828], [8.698, 3.107, 14.345], [10.101, 7.014, 13.972], [6.38, 3.566, 21.092], [2.451, 7.153, 19.875], [3.226, 5.839, 19.809], [7.407, 4.074, 13.194], [1.897, 6.303, 16.536], [3.707, 3.886, 17.767], [9.572, 9.626, 12.774]]}, "structure_after_r2SCAN": {"cell_angstrom": [10.5, 10.5, 30.0], "elements": "O O Si Si O O O O O Si O O O Si Si Si O O Si O Si O O Si O Si O Si O O O O O O O Si Si O Si O Si Si Si O O O Si Si O Si O O O O Si O O Si O O O O O O Si O O O O O Si O Hf O O O O Hf Hf Hf O O O O O Hf O Hf O Hf O O O O Hf Hf O O Hf O O O Hf Hf Hf O O O O Hf O O Hf O O Hf Hf O O O O O O O O Hf O Hf O O O O Hf O O O Hf Hf O Hf O O Hf O O P O O O O O O P O Zr P O O O Zr Zr O O O P O Zr O O O", "tags": "01011100010100111110101100111011011000000010000101000001101110110101001122121222111121212111222212121112122211222112112212211112111212212221121211111111111111111111111111", "positions_angstrom": [[4.548, 9.423, 6.348], [9.819, 3.656, 9.352], [1.286, 8.733, 8.957], [0.736, 0.87, 9.975], [3.012, 8.546, 17.667], [2.19, 7.69, 14.806], [8.358, 1.677, 8.518], [8.595, 7.397, 7.812], [8.01, 4.345, 7.623], [4.245, 5.517, 10.104], [7.079, 8.586, 5.858], [9.716, 0.554, 10.553], [4.397, 6.359, 8.735], [4.321, 5.8, 7.238], [5.631, 6.813, 12.639], [3.873, 8.652, 19.04], [8.974, 8.571, 10.229], [7.387, 10.237, 11.457], [9.466, 4.606, 10.606], [0.946, 1.65, 8.5], [9.355, 7.323, 9.257], [2.76, 8.645, 8.27], [5.982, 1.535, 9.739], [4.509, 1.843, 12.492], [8.089, 6.135, 5.632], [7.242, 4.876, 6.279], [5.126, 0.28, 12.366], [4.668, 2.51, 9.653], [5.495, 8.33, 18.893], [6.336, 0.711, 5.376], [6.937, 5.912, 12.764], [2.7, 5.286, 10.506], [6.229, 2.314, 7.416], [5.981, 8.445, 12.458], [3.946, 2.166, 11.026], [0.662, 1.818, 6.89], [0.393, 9.435, 6.282], [3.767, 2.085, 8.35], [6.037, 2.273, 5.818], [2.039, 2.406, 6.314], [8.977, 3.139, 8.087], [6.831, 1.205, 8.416], [1.7, 1.188, 12.734], [0.237, 0.528, 5.983], [6.647, 10.227, 7.795], [4.456, 2.57, 5.677], [3.451, 2.866, 6.933], [8.986, 9.802, 11.268], [1.895, 8.942, 5.841], [1.678, 5.632, 11.732], [9.952, 2.892, 6.804], [6.951, 3.549, 5.306], [3.434, 4.455, 7.215], [9.718, 8.455, 5.689], [8.378, 7.651, 6.224], [4.996, 4.099, 9.76], [1.442, 1.662, 11.187], [3.227, 8.516, 6.696], [3.139, 1.687, 13.316], [0.3, 4.847, 11.454], [1.671, 10.088, 12.934], [3.613, 6.975, 6.368], [4.915, 6.412, 11.251], [4.688, 6.638, 13.914], [6.135, 9.835, 6.298], [8.881, 6.0, 10.023], [0.512, 7.299, 9.134], [1.414, 7.235, 11.883], [0.296, 9.447, 7.896], [5.799, 5.492, 6.672], [9.988, 2.293, 14.713], [1.403, 9.86, 10.087], [1.071, -0.777, 23.082], [4.906, 7.977, 22.603], [1.02, 1.279, 18.265], [-0.297, -0.773, 24.555], [3.203, 7.44, 20.021], [8.908, 0.972, 24.183], [1.07, 6.223, 23.081], [8.908, 7.971, 24.185], [8.644, 4.089, 17.534], [5.738, 0.79, 18.548], [9.651, 0.984, 15.657], [8.79, 2.632, 20.694], [4.951, 6.226, 24.561], [6.882, 4.7, 16.977], [7.763, -0.778, 24.611], [4.998, 4.279, 20.464], [2.183, 0.973, 22.799], [8.765, 0.684, 20.926], [3.729, 2.54, 20.19], [5.612, 3.103, 16.397], [-0.296, 6.226, 24.556], [7.763, 2.723, 24.61], [3.655, 7.971, 24.186], [6.32, 6.223, 23.087], [5.961, 6.057, 20.989], [10.156, 4.479, 22.598], [10.06, 7.957, 19.97], [7.431, 0.973, 22.799], [0.059, 9.045, 15.469], [8.972, 6.001, 20.053], [8.66, 9.679, 14.923], [1.07, 2.723, 23.082], [6.993, -0.673, 18.52], [7.762, 6.222, 24.612], [4.951, -0.775, 24.56], [7.432, 4.474, 22.798], [5.666, 2.854, 12.974], [5.005, 0.977, 20.356], [7.434, 7.972, 22.799], [4.952, 2.725, 24.562], [3.655, 4.472, 24.188], [-0.233, -0.759, 20.799], [6.824, -0.184, 20.76], [3.656, 0.972, 24.188], [10.075, 0.184, 17.541], [6.175, 4.655, 18.908], [10.156, 7.977, 22.599], [4.905, 4.478, 22.604], [1.195, 6.73, 18.689], [-0.297, 2.724, 24.554], [2.51, 2.724, 24.61], [3.703, -0.516, 19.939], [8.049, 9.807, 16.808], [2.019, 2.751, 19.128], [8.175, 8.36, 19.532], [6.32, -0.778, 23.088], [0.487, 1.839, 13.558], [0.081, 8.856, 18.177], [3.431, 3.672, 15.13], [2.511, -0.778, 24.61], [9.898, 4.167, 20.511], [10.156, 0.978, 22.597], [2.184, 7.973, 22.795], [0.547, 4.121, 18.777], [8.907, 4.473, 24.184], [6.319, 2.723, 23.087], [4.904, 0.978, 22.604], [-0.048, 4.715, 16.96], [1.109, 6.275, 20.937], [2.51, 6.223, 24.609], [7.05, 6.632, 19.397], [2.183, 4.473, 22.797], [0.233, 3.376, 15.634], [6.363, 9.918, 12.579], [8.343, 3.862, 11.489], [8.702, 0.553, 18.921], [8.021, 5.259, 15.054], [7.102, 6.574, 17.458], [6.973, -0.248, 13.925], [7.99, 7.785, 14.927], [4.207, 3.742, 16.436], [1.015, 2.917, 20.935], [0.87, 8.366, 13.404], [8.896, 6.558, 14.998], [2.292, 5.127, 13.133], [9.698, 6.56, 16.364], [4.553, 5.27, 16.559], [1.35, 7.791, 16.704], [3.126, 5.748, 14.788], [8.575, 2.762, 14.129], [9.922, 6.617, 13.884], [6.098, 2.717, 21.01], [2.179, 6.317, 19.8], [2.969, 5.017, 19.733], [7.345, 3.979, 13.136], [1.695, 5.785, 16.385], [3.331, 3.214, 17.584], [9.467, 9.414, 12.795]]}, "run_times": ["melt and quench of 2 cells with the learned potential PET-MAD, 64 runs (170 atoms): 2,089 to 5,265 s each on 4 vCPUs (AMD EPYC, Intel Xeon).", "r²SCAN relaxation, 128 runs (170 atoms): 126 to 1,198 s each on 16 vCPUs (AMD EPYC, Intel Xeon).", "HSE06 single point, 4 runs (170 atoms): 763 to 935 s each on 16 vCPUs (Intel Xeon)."]}